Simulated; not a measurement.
{"formula": "LiCoAsO4", "space_group": "Pnma", "property": "electronic permittivity and Born charges", "method": {"name": "HSE06 perturbation theory, with the ions held, on the structure from r²SCAN+U (U = 2.3 eV on Co), in its magnetic order", "program": "dft", "known_error": "In our tests of HSE06 on 15 magnetic insulators, beside four in which it gave no value or didn't finish, the electronic permittivity was typically 6% from the measured one, and no crystal's mean error was much over 10%, except in two compounds of Eu, whose values were 20 and 51% too high."}, "notes": ["The indices and the reflectance, at normal incidence, hold well below the gap and above the vibrations, and the polarisability is by Clausius and Mossotti's relation. A single permittivity is a mean over directions, and the single index and the reflectance follow from the mean electronic permittivity. The principal indices are listed lowest first, and the birefringence is their spread.", "Tensors have x along a and y in the plane of a and b, and a Born tensor is that of the atom at its site's listed position, with a row for each direction of the field. An element's sites are numbered in the structure's order.", "The structure's stability wasn't tested in HSE06.", "The remaining notes are on the crystal's structure and ground state.", "In our tests on oxides, the gap in r²SCAN with a U missed measured ones by 0.5 eV on average, and was about as often too wide as too narrow.", "r²SCAN+U can choose the wrong magnetic order, or give one to a crystal that really has none."], "values": {"electronic_permittivity": 3.21, "refractive_index": 1.79, "principal_refractive_indices": [1.787, 1.79, 1.8], "birefringence": 0.013, "reflectance_below_the_gap": 0.081, "electronic_polarisability_Å3_per_formula_unit": 7.75, "electronic_permittivity_tensor": [[3.21, 0, 0], [0, 3.2, 0], [0, 0, 3.24]], "born_charges_e": [{"site": "Li", "mean": 1.14, "tensor": [[0.99, -0.25, 0.04], [-0.16, 1.07, -0.1], [-0.05, 0.02, 1.36]]}, {"site": "Co", "mean": 2.31, "tensor": [[2.53, 0, 0.12], [0, 2.37, 0], [0.07, 0, 2.02]]}, {"site": "As", "mean": 3.37, "tensor": [[3.4, 0, -0.09], [0, 3.42, 0], [0.17, 0, 3.3]]}, {"site": "O1", "mean": -1.69, "tensor": [[-2.36, 0, -0.09], [0, -1.3, 0], [0.05, 0, -1.4]]}, {"site": "O2", "mean": -1.64, "tensor": [[-1.45, 0, 0.2], [0, -1.23, 0], [0.22, 0, -2.24]]}, {"site": "O3", "mean": -1.74, "tensor": [[-1.55, 0.24, 0.27], [0.37, -2.16, 0.04], [0.26, 0.14, -1.52]]}]}, "structure": {"cell": {"a": 10.439, "b": 5.99, "c": 4.89}, "sites": [["Li", "4a", 0, 0, 0], ["Co", "4c", 0.2224, 0.25, 0.4888], ["As", "4c", 0.4053, 0.25, 0.932], ["O", "4c", 0.0534, 0.25, 0.71], ["O", "4c", 0.4044, 0.25, 0.2741], ["O", "8d", 0.1701, 0.5312, 0.2752]], "relaxed_in": "r²SCAN+U (U = 2.3 eV on Co)", "starting_structure": "a calculated one from the Materials Project"}, "ground_state": {"method": "r²SCAN+U", "program": "dft", "energy_above_hull_meV_per_atom": 6, "magnetic_order": "antiferromagnetic"}, "run_times": {"this_property": ["HSE06 single point (28 atoms, 18 k-points, spin-polarised): 3.4 min on 16 vCPUs (AMD EPYC).", "HSE06 DFPT permittivity and Born charges with their ground state (28 atoms, 18 k-points, further k-points of its own for the field's response, spin-polarised): 10 min on 32 vCPUs (Intel Xeon).", "Together these used 6.5 vCPU-hours."]}}